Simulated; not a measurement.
{"formula": "MnSi2", "space_group": "P4/mmm", "property": "optical response and colour of a metal", "method": {"name": "r²SCAN", "program": "dft", "known_error": "In our tests on 21 metals, its reflectance near 633 nm missed the measured one by 4 percentage points in the median, but by 19 to 28 in copper, TiN and AuAl₂, and in an earlier test by 38 in VN."}, "notes": ["The spectrum is that of independent particles, without local fields or spin–orbit coupling. The free electrons' damping isn't calculated, but taken as 0.1 eV. The transitions between bands are smeared by 0.1 eV, and their lifetimes, which would smooth peaks and dips, are left out.", "A reflectance is a flat surface's at normal incidence, and the colour is that of its mirror reflection in daylight. They and ε are means over polarisations. The film is free-standing and has that mean ε, and the sunlight is AM1.5G. The sphere is far smaller than the wavelength, and a value for a range is a mean over photon energy.", "These are the figures of the magnetic order that is given, and can change much with that order. The plasma energy and colour can be far off if the moments are false.", "The lowest plasmon is taken as the first energy at which ε₁ rises through zero with an ε₂ under 2, or under 5 if that zero is sharp.", "The remaining notes are on the crystal's structure and ground state.", "r²SCAN can give a metal moments that are too large, or that the real one lacks, and can choose the wrong order."], "structure": {"cell": {"a": 2.738, "c": 5.118}, "sites": [["Mn", "1a", 0, 0, 0], ["Si", "2h", 0.5, 0.5, 0.2701]], "relaxed_in": "r²SCAN", "starting_structure": "a calculated one from the Alexandria database"}, "values": {"unscreened_plasma_energy_of_free_electrons_eV": 2.18, "least_unscreened_plasma_energy_over_polarisations_eV": 1.52, "polarisation_of_plasmon_and_onset": "across c", "lowest_plasmon_eV": null, "interband_onset_eV": 0.5, "reflectance_percent": {"450 nm": 43, "550 nm": 43, "633 nm": 45, "650 nm": 44}, "permittivity_at_633_nm": {"ε1": 19, "ε2": 15}, "interband_ε2": {"0.5 eV": 2.9, "0.75 eV": 17, "1 eV": 14, "1.25 eV": 10, "1.5 eV": 9.0, "2 eV": 16, "3 eV": 11, "5 eV": 20}, "colour_CIELAB": {"L*": 72, "a*": 1, "b*": 1, "C*": 1}, "sunlight_absorbed_by_an_opaque_piece_percent": 58, "daylight_through_a_10_nm_film_percent": 27, "width_of_hyperbolic_range_eV": 0.1, "absorption_of_a_small_sphere_in_water_um2_per_um3": {"400 to 700 nm": 7.5, "700 to 1350 nm": 3.8}, "mean_interband_ε2_from_800_to_2500_nm": 12}, "ground_state": {"method": "r²SCAN", "program": "dft", "energy_above_hull_meV_per_atom": 44, "magnetic_order": "antiferromagnetic"}, "notes_on_the_results": {"notes": ["The free electrons' plasma energy is 2.18 eV (2.4 across c and 1.5 along c). The plasmon is given for light polarised across c, where the crystal conducts best. That polarisation's ε₁ first rises through zero at 0.47 eV, but with an ε₂ of 6.4 that is too damped to count as a plasmon. That polarisation has no plasmon up to 20 eV.", "Up to 8 eV, the mean ε₂ of the transitions between bands has local peaks of 17 at 0.8 eV, 17 at 2.1 eV and 20 at 5.0 eV. For light polarised across c, the ε₂ of the transitions between bands first reaches 1 at 0.50 eV.", "At 633 nm, by axis, ε is 22 + 20i across c and 12 + 5.1i along c. Depending on the polarisation, it reflects 51% across c and 33% along c, a contrast of 18 points.", "Between 0.5 and 5 eV, a small sphere of it in water absorbs with its most prominent peak at 1.41 eV, where its cross-section for each volume is 4.7 μm² per μm³ and ε is 4.9 + 8.4i for the polarisation that absorbs most. By 5 eV that cross-section has risen further, to 23. The sphere's plasmon needs ε₁ near −3.5 and a small ε₂.", "From 0.3 eV, the lowest energy that is looked at, to 0.40 eV the crystal is hyperbolic: ε₁ is negative for one polarisation and positive for another, and in both larger in size than ε₂. The loss matters least at 0.32 eV, where ε is −29 + 17i across c and 12 + 6.5i along c. Its upper end is set by the negative ε₁, and just beyond it ε is −8.1 + 8.8i across c."]}, "run_times": {"this_property": ["r²SCAN single point with independent-particle optics (6 atoms, 1,176 k-points, 35 empty bands, spin-polarised): 12 min on 4 vCPUs (AMD EPYC)."]}}